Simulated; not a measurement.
{"formula": "LaOF", "space_group": "P4/nmm", "property": "point defect", "of": {"defect": "N on O's site"}, "method": {"name": "HSE06 supercell at one k-point, with the atoms held where r²SCAN left them after a search in PBEsol, and corrected for its size, with a higher spin's energy counted from its closed shell's by a second code", "program": "VASP 6.6.1, with our DFT code for the band gap and the permittivities, our DFT code for the energy of a higher spin against its closed shell, and pydefect 0.10.1 for the correction", "known_error": "Only two deep acceptors' levels were checked, which were 0.06 and 0.13 eV deeper than measured. None of those checks against measurement had a state whose energy was counted from its closed shell's by a second code, as one is here."}, "notes": ["Charges from +3 to −1 were calculated, in a supercell of 48 atoms whose images lie 10.0 Å apart. There, at one mean-value k-point, away from Γ, VASP relaxed 18 defect structures with PBEsol, and then, with r²SCAN, the best at each charge that the defect held. A relaxation stops, often at its first step in the second functional, once it is predicted to gain under 4 meV more in the first or 8 meV in the second, and that gain is counted. One that runs out of steps may have up to 50 meV left. The size correction (after Kumagai and Oba) uses a static permittivity of 11.1 to 15.7 by axis.", "The remaining notes are on the crystal's structure and ground state.", "The gap in r²SCAN is typically 20 to 30% too narrow, by our tests."], "caution": "Some of these results are doubtful; see the notes after them.", "structure": {"origin_choice": 2, "cell": {"a": 4.076, "c": 5.827}, "sites": [["La", "2c", 0.25, 0.25, 0.2156], ["O", "2a", 0.75, 0.25, 0], ["F", "2b", 0.75, 0.25, 0.5]], "relaxed_in": "r²SCAN", "starting_structure": "a calculated one from the Materials Project"}, "values": {"host_band_gap_eV": 6.36, "stable_charges": null, "transition_levels": [{"charges": "+3/+2", "above_valence_band_eV": null, "below_conduction_band_eV": null}, {"charges": "+2/0", "above_valence_band_eV": null, "below_conduction_band_eV": null}, {"charges": "0/-1", "above_valence_band_eV": 2.19, "below_conduction_band_eV": 4.18}]}, "ground_state": {"method": "r²SCAN", "program": "our DFT code", "energy_above_hull_meV_per_atom": 0, "magnetic_order": "none"}, "notes_on_the_results": {"notes": ["VASP then ran HSE06 on five of the defect's structures and on the perfect cell, with the atoms held. Those are the states that were stable in r²SCAN or might become so, and the hybrid hasn't tested any other charge. The valence-band top is the perfect cell's highest level, moved by r²SCAN's step from its k-point to the true top, and the gap of 6.4 eV is HSE06's by our DFT code.", "The study in r²SCAN has these doubts. The closed shell at a charge of +1 came out unstable beside a stable open one, from whose structure it wasn't started. So a lower form or spin of it may have been missed, and its energy and levels aren't settled. The hybrid ran only on its structures, so a level beside a charge of +1 isn't settled here either.", "The level (+2/0) isn't settled, and came out 2.16 eV above the valence-band top and 4.20 eV below the conduction-band bottom. It takes more than one electron at once (negative U), and there the charge +1 lies 0.42 eV higher. (0/−1) lies 2.19 eV above the valence-band top and 4.18 eV below the conduction-band bottom.", "At a charge of −1, it has 4 La at 2.34 Å, 4 O at 2.93 Å and 2 F at 2.97 Å, where O had 4 La at 2.39 Å, 4 O at 2.88 Å and 2 F at 2.91 Å. At a charge of 0, with one unpaired electron and 80% of the atoms' spin on one N, it has 4 La at 2.44 Å, 2 F at 2.89 Å and 4 O at 2.91 Å, where O had 4 La at 2.39 Å, 4 O at 2.88 Å and 2 F at 2.91 Å. At a charge of +2, with one unpaired electron and 88% of the atoms' spin on one N and one O, it has 3 O at 1.37 to 2.94 Å, 2 La at 2.50 Å and 2 F at 2.94 Å, where O had 4 La at 2.39 Å, 4 O at 2.88 Å and 2 F at 2.91 Å (of which 2 La are now 2.73 Å away and 1 O is now 3.22 Å away), and lies 0.4 Å off the site, and one O atom has moved 1.1 Å towards the defect's site. At a charge of +3, with two unpaired electrons and 84% of the atoms' spin on one N and one O, it has 3 O at 1.29 to 2.88 Å and 2 F at 2.87 Å, where O had 4 La at 2.39 Å, 4 O at 2.88 Å and 2 F at 2.91 Å (of which 4 La are now 2.65 to 2.81 Å away and 1 O is now 3.21 Å away), and lies 0.4 Å off the site, and one O atom has moved 1.2 Å towards the defect's site.", "Where a closed shell's last filled and first empty orbitals lay close in energy and were at least partly localised, our DFT code relaxed it in r²SCAN both without spin and as a triplet. For the charge of +3, where they lay 0.64 eV apart, the triplet was then relaxed in VASP too, and there it lies 0.72 eV lower than the closed shell, and so takes its place. Our DFT code then ran HSE06 on both spins, each held at its own structure in r²SCAN. The higher spin's energy is VASP's for the closed shell plus our DFT code's difference, and its atoms' spins are our DFT code's, by Hirshfeld's partition. In HSE06 the triplet at +3 is 0.81 eV lower than the closed shell, and takes its place. No state with opposed spins and no net moment was sought.", "At a charge of +3, HSE06 leaves a force of 1.3 eV/Å, net of any in the perfect cell, on an atom, so that state might gain up to some tenths of an eV by relaxing.", "Much of the conduction-band bottom lies on La, whose 4f levels r²SCAN misplaces, so the defect's levels are less sure than usual.", "No charge more positive than +3 was calculated, though it may reach one, so a level may be missing. Each charge's spin was chosen in PBEsol, unless a triplet was run as above, and at a k-point that splits degenerate levels, so a higher one may be the true one. Only the nearest neighbours are listed, so longer bonds may be left out.", "HSE06 often makes so wide a gap too narrow, by a few tenths of an eV or, in the widest, by over 2 eV, so levels may lie further from one edge or both than is given, and one just inside the true gap may be missed.", "With two or more holes, this defect may have a lower structure than the search found, since the atoms around it can then bond or move in more ways than were tried. So the values that this is likeliest to change aren't given, and the others are for the structures that were found."]}, "run_times": {"this_property": ["Our DFT code, r²SCAN single point (6 atoms, 96 k-points): 8 s on 4 vCPUs (Intel Xeon).", "Our DFT code, HSE06 single point with band energies (6 atoms, 64 k-points, bands at 4 k-points): 23 s on 16 vCPUs (AMD EPYC).", "Our DFT code, r²SCAN single point with band energies (6 atoms, 245 k-points, bands at 4 k-points): 9 s on 4 vCPUs (Intel Xeon).", "Our DFT code, r²SCAN DFPT Γ-point phonons, permittivity and Born charges with their ground state (6 atoms, 96 k-points, further k-points of its own for the field's response): 34 s on 4 vCPUs (Intel Xeon).", "pydefect, finite-size charge corrections, 26 runs: 1 to 3 s each on 4 vCPUs, summing to 58 s.", "Our DFT code, r²SCAN relaxation of a supercell's atoms, to compare its spins, 2 runs (48 atoms, 1 k-point): 97 s (3 steps) and 6.9 min (spin-polarised, 7 steps) on 4 vCPUs (Intel Xeon).", "Our DFT code, HSE06 single point of a supercell, to compare its spins, 2 runs (48 atoms, 1 k-point): 3.8 min and 5.7 min (spin-polarised) on 4 vCPUs (Intel Xeon).", "Its runs, timed or not, include those on the perfect crystal, and the semilocal search for the defect's structures."]}}